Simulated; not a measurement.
{"formula": "ScAg2Ga", "space_group": "F-43m", "property": "relaxed structure and formation energy", "method": {"name": "r²SCAN", "program": "dft", "known_error": "On alloys and other crystals with few anions or none in our tests, it missed measured formation enthalpies by 0.05 eV per atom and volumes by 1.5% on average. Its competing phases and elements may have used any of our builds. Put on one zero, their energies agreed within 0.13 meV per atom in nine of ten, but about one magnetic run in fifty ended in another state."}, "notes": ["A learned potential took the relaxation's first steps, and DFT finished it. No distortion of lower symmetry was looked for, except any that an order of spins or orbitals brings, so the crystal may be unstable against one.", "The hull is built from a list of measured and predicted phases of these elements, in the same method. Most of those were relaxed by a learned potential and then loosely by DFT, which in a few left the potential's cell as it was.", "In our tests the cohesive energies of 22 transition metals missed by 0.4 eV per atom on average, and a compound carries its elements' errors in proportion.", "The states at the Fermi level are averaged over about 0.1 eV.", "A label such as Ag1 counts that element's sites, in the structure's order.", "The formation energy is relative to hcp Sc (ferromagnetic in r²SCAN, unlike the real metal; the moments lower that metal by about 40 meV per Sc atom), fcc Ag and α-Ga."], "values": {"formation_energy_eV_per_atom": -0.282, "energy_above_hull_meV_per_atom": 75, "cohesive_energy_eV_per_atom": 3.43, "band_gap_eV": 0.0, "states_at_fermi_level_per_eV_per_atom": 0.43, "unenhanced_sommerfeld_coefficient_mJ_per_K2_per_mol_of_atoms": 1.0, "density_g_per_cm3": 7.75, "volume_Å3_per_atom": 17.69, "magnetic_order": "none", "dimensions_of_bonding": 3, "is_polar": false, "nearest_neighbours_Å": {"Ag–Ag": 2.84, "Sc–Ag": 2.84, "Sc–Ga": 2.84}, "neighbours": {"Sc": "4 Ga at 2.84 Å and 10 Ag (4 at 2.84 and 6 at 3.28 Å)", "Ag1": "4 Ag at 2.84 Å, 4 Ga at 2.84 Å and 6 Sc at 3.28 Å", "Ag2": "4 Sc at 2.84 Å, 4 Ag at 2.84 Å and 6 Ga at 3.28 Å", "Ga": "4 Sc at 2.84 Å and 10 Ag (4 at 2.84 and 6 at 3.28 Å)"}, "lowest_mixture_of_other_formulas": [{"formula": "Sc2AgGa3", "space_group": "P3m1", "share_of_atoms": 0.5, "formation_energy_eV_per_atom": -0.56, "structure_is_by_analogy": true}, {"formula": "ScAg4", "space_group": "I4/m", "share_of_atoms": 0.417, "formation_energy_eV_per_atom": -0.187, "structure_is_from": "the Materials Project"}, {"formula": "Ag", "share_of_atoms": 0.083}], "energy_above_that_mixture_meV_per_atom": 75}, "structure": {"cell": {"a": 6.566}, "sites": [["Sc", "4a", 0, 0, 0], ["Ag", "4b", 0.5, 0.5, 0.5], ["Ag", "4c", 0.25, 0.25, 0.25], ["Ga", "4d", 0.75, 0.75, 0.75]], "relaxed_in": "r²SCAN", "before_relaxation": {"source": "a calculated one from the Open Quantum Materials Database", "space_group": "F-43m", "cell": {"a": 6.628}, "sites": [["Sc", "4a", 0, 0, 0], ["Ag", "4b", 0.5, 0.5, 0.5], ["Ag", "4c", 0.25, 0.25, 0.25], ["Ga", "4d", 0.75, 0.75, 0.75]]}}, "notes_on_the_results": {"notes": ["Another structure of this formula, one built by analogy with a form of ScAg₂Al, in space group Fm-3m, lies 6 meV per atom below the crystal. That structure has a formation energy of −0.288 eV per atom and 17.5 Å³ per atom, and is listed with 4 atoms in its primitive cell. On its own mesh of k-points, that structure's gap is zero in r²SCAN.", "No lower state came from starting with parallel or opposed spins."]}, "run_times": {"relaxation_and_ground_state": ["The learned potential PET-MAD, first guess at the structure, which DFT may not use (4 atoms): 17 s on 4 vCPUs (AMD EPYC).", "r²SCAN single point, 8 runs: from 3 s (4 atoms, 432 k-points, light settings) to 18 s (8 atoms, 256 k-points, spin-polarised, light settings) on 4 vCPUs (AMD EPYC), summing to 65 s.", "r²SCAN relaxation, 2 runs (4 atoms, 4 steps): 7 s (8×8×8 k-mesh) and 11 s (14×14×14 k-mesh) on 4 vCPUs (AMD EPYC).", "r²SCAN single point with band energies (4 atoms, 9×9×9 k-mesh, bands at 108 k-points): 10 s on 4 vCPUs (AMD EPYC).", "Together these used 7.3 vCPU-minutes."]}}